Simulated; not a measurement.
{"formula": "CrFe4Pd", "space_group": "F-43m", "property": "plasma frequency and Fermi velocity", "method": {"name": "r²SCAN", "program": "The DFT code and BoltzTraP2 26.3.1", "known_error": "In our tests on 28 metals, its plasma frequencies missed the measured ones by 13% in the median and were mostly too high, most of all in the magnets Fe and FeSn, at 1.7 and 2.6 times the measured."}, "notes": ["BoltzTraP2 interpolated the bands from 104 irreducible k-points. The sums over the Fermi surface are at 300 K, without spin–orbit coupling. The plasma frequency is Drude's, unscreened. All electrons are taken to have one mean free path λ, which isn't calculated. Correlations that make electrons heavier are left out.", "These are the figures of the magnetic order that is given, and can change much with that order.", "The remaining notes are on the crystal's structure and ground state.", "r²SCAN puts the magnetic metals Cr, Fe and Co too low in energy beside many of their compounds, so one that has been made can seem unstable, most of all where that element is among its competing phases.", "r²SCAN can give a metal moments that are too large, or that the real one lacks, and can choose the wrong order."], "values": {"plasma_frequency_eV": 4.06, "rms_fermi_velocity_1e5_m_per_s": 4.0, "resistivity_times_mean_free_path_1e-16_ohm_m2": 14.4, "spin_polarisation_of_current_percent": 26}, "structure": {"cell": {"a": 6.781}, "sites": [["Cr", "4a", 0, 0, 0], ["Fe", "16e", 0.6251, 0.6251, 0.6251], ["Pd", "4c", 0.25, 0.25, 0.25]], "relaxed_in": "r²SCAN", "starting_structure": "a calculated one from the Alexandria database"}, "ground_state": {"method": "r²SCAN", "program": "dft", "energy_above_hull_meV_per_atom": 87, "magnetic_order": "ferrimagnetic"}, "notes_on_the_results": {"notes": ["The mean plasma frequency is 3.22 eV for the majority spin and 2.47 eV for the minority spin, which add in squares. In these sums the two spins have 0.12 and 0.39 states per eV and atom, with root-mean-square velocities of 6.58 and 2.77 × 10⁵ m/s. With one relaxation time, the current's spin polarisation is 26%, in favour of the majority spin."]}, "run_times": {"this_property": ["r²SCAN single point with band energies, 2 runs (6 atoms, 11×11×11 k-mesh, spin-polarised): 22 s (bands at 45 k-points) and 26 s (bands at 104 k-points) on 4 vCPUs (AMD EPYC).", "r²SCAN single point with band energies (6 atoms, 11×11×11 k-mesh, bands at 320 k-points, spin-polarised): 22 s on 16 vCPUs (AMD EPYC).", "BoltzTraP2, band interpolation and Boltzmann transport, 2 runs (6 atoms, 11 bands): 11 s (45 irreducible k-points) and 15 s (104 irreducible k-points) on 4 vCPUs (AMD EPYC).", "Together these used 11 vCPU-minutes."]}}